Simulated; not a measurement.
{"formula": "FePd6Au", "space_group": "P4/mmm", "property": "electric field gradients and quadrupole couplings", "method": {"name": "r²SCAN", "program": "our DFT code", "known_error": "These runs use our DFT code's usual PAW data, as the ground state did."}, "notes": ["The gradients are for atoms at rest. Vzz is the tensor's principal value of largest size. A coupling is the size of eQVzz/h, for the isotope's tabulated quadrupole moment Q (Stone, IAEA, INDC(NDS)-0833, 2021). A site's number counts its element's sites in the structure's order.", "Spin–orbit coupling is left out, which can move the gradients at and beside Au. In our tests it moved some heavy elements' by next to nothing, and Bi's in Bi₂Se₃ by over half.", "The gradients are those of the magnetic state, whose order, uneven filling of the orbitals or slight distortion can give a site a gradient or an asymmetry that the structure's symmetry forbids. Where it makes a site's atoms differ, the largest is given. An NQR line leaves out the hyperfine field of that order, which would split it.", "The remaining notes are on the crystal's structure and ground state.", "r²SCAN puts the magnetic metals Cr, Fe and Co too low in energy beside many of their compounds, so one that has been made can seem unstable, most of all where that element is among its competing phases.", "r²SCAN can give a metal moments that are too large, or that the real one lacks, and can choose the wrong order."], "caution": "Some of these results are doubtful; see the notes after them.", "values": {"sites": {"Fe": {"Vzz_1e21_V_per_m2": -1.11, "asymmetry": 0.0}, "Pd1": {"Vzz_1e21_V_per_m2": -2.36, "asymmetry": 0.0, "isotope": "105Pd", "quadrupole_coupling_size_MHz": 37.6, "highest_NQR_line_MHz": 11.3}, "Pd2": {"Vzz_1e21_V_per_m2": 2.03, "asymmetry": 0.0, "isotope": "105Pd", "quadrupole_coupling_size_MHz": 32.5, "highest_NQR_line_MHz": 9.74}, "Pd3": {"Vzz_1e21_V_per_m2": -0.65, "asymmetry": 0.23, "isotope": "105Pd", "quadrupole_coupling_size_MHz": 10.4, "highest_NQR_line_MHz": 3.1}, "Au": {"Vzz_1e21_V_per_m2": 2.39, "asymmetry": 0.0, "Vzz_axis": "along c", "isotope": "197Au", "quadrupole_coupling_size_MHz": 31.6, "highest_NQR_line_MHz": 15.8}}}, "structure": {"cell": {"a": 3.916, "c": 7.805}, "sites": [["Fe", "1a", 0, 0, 0], ["Pd", "1c", 0.5, 0.5, 0], ["Pd", "1d", 0.5, 0.5, 0.5], ["Pd", "4i", 0, 0.5, 0.2374], ["Au", "1b", 0, 0, 0.5]], "relaxed_in": "r²SCAN", "starting_structure": "a calculated one from the Alexandria database"}, "ground_state": {"method": "r²SCAN", "program": "our DFT code", "energy_above_hull_meV_per_atom": 4, "magnetic_order": "ferromagnetic"}, "notes_on_the_results": {"notes": ["By Löwdin's projections in our DFT code, Au's d orbitals hold 9.71 electrons, and dxy + dx²−y² − (dxz + dyz)/2 − dz² is 0.00, with z along the axis of Vzz. These counts move charge from anions to cations, so they compare only between sites with like neighbours, and to about 0.03 electron. A positive imbalance makes Vzz more positive, but uneven p orbitals, which aren't counted, often outweigh it.", "The gradient at Pd1, Pd2 and Pd3 is what is left of large parts that cancel. In our repeats of gradients over 0.3 × 10²¹ V/m² that passed our other checks, our DFT code's and VASP's sizes differed by over a quarter at 3 of 36 sites of Pd.", "The gradient at Au is less sure than the known error says. Those of linear gold(I) were 11 to 38% too small, and those of square-planar gold(III) up to 1.9 mm/s off, most of all where the measured one is near zero.", "At Fe, Pd1, Pd2 and Pd3, a coarser mesh of k-points may change the gradient by up to a quarter, or by 0.04 × 10²¹ V/m² where it is small."]}, "run_times": {"this_property": ["Our DFT code, r²SCAN single point with electric field gradients (8 atoms, 3,150 k-points, spin-polarised): 47 s on 16 vCPUs (Intel Xeon).", "Our DFT code, r²SCAN single point with electric field gradients on a coarser k-mesh as a check (8 atoms, 1,536 k-points, spin-polarised): 3.0 min on 4 vCPUs (Intel Xeon).", "Our DFT code, r²SCAN single point (8 atoms, 784 k-points, spin-polarised): 1.8 min on 4 vCPUs (AMD EPYC).", "Together these used 32 vCPU-minutes."]}}